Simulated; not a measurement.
{"formula": "Ag3Co(CN)6", "space_group": "P-31m", "property": "Seebeck coefficient against doping and temperature", "of": {"carriers": "electrons"}, "method": {"name": "Boltzmann equation at a constant relaxation time, on HSE06's bands with spin–orbit coupling", "program": "The DFT code and BoltzTraP2 26.3.1", "known_error": "In our only tests with gaps over 1 eV in r²SCAN, on three oxides and TiCoSb, whose gaps reach 2.2 eV, it fell short of all 14 measured coefficients, typically by a third. Our tests had bands that were fitted to HSE06's levels at fewer k-points."}, "notes": ["Each mass is that of one parabolic band with as many electrons and the same conductivity or Seebeck coefficient.", "The values without an axis are for grains of all orientations side by side.", "While one sign of carrier conducts, the coefficient depends on how the relaxation time changes with energy, and not on its length. The second set of values has scattering in proportion to the density of states, which in doped crystals missed measurements by more, nearly always falling short, and sometimes had the wrong sign.", "Doping only moves the Fermi level in the static crystal's bands, which is crude at 10²¹ per cm³. Phonon drag and polarons are left out, and whether the crystal can be so doped or so heated isn't calculated.", "The remaining notes are on the crystal's structure and ground state.", "The gap in r²SCAN is typically 20 to 30% too narrow, by our tests."], "caution": "Some of these results are doubtful; see the notes after them.", "values": {"net_doping_per_cm3": [1e+18, 1e+19, 1e+20, 1e+21], "seebeck_coefficient_microvolt_per_K": {"300 K": [-576, -380, -204, -116], "600 K": [-725, -527, -335, -167], "900 K": [-780, -582, -385, -195]}, "seebeck_coefficient_with_scattering_by_density_of_states_microvolt_per_K": {"300 K": [-500, -303, -120, -19], "600 K": [-613, -415, -224, -89], "900 K": [-695, -497, -303, -142]}, "seebeck_coefficient_by_axis_microvolt_per_K": {"a": {"300 K": [-568, -372, -195, -110], "600 K": [-715, -518, -326, -162], "900 K": [-774, -576, -379, -191]}, "c": {"300 K": [-585, -389, -214, -122], "600 K": [-735, -537, -344, -171], "900 K": [-786, -587, -390, -198]}}, "conductivity_over_relaxation_time_1e18_per_ohm_m_s": {"300 K": [0.017, 0.17, 1.6, 14], "600 K": [0.014, 0.14, 1.4, 13], "900 K": [0.012, 0.12, 1.2, 11]}, "conductivity_over_relaxation_time_by_axis_1e18_per_ohm_m_s": {"a": {"300 K": [0.014, 0.14, 1.3, 10], "600 K": [0.011, 0.11, 1.0, 9.0], "900 K": [0.0088, 0.088, 0.87, 7.9]}, "c": {"300 K": [0.023, 0.23, 2.3, 22], "600 K": [0.021, 0.21, 2.1, 20], "900 K": [0.019, 0.19, 1.9, 18]}}, "fermi_level_above_the_conduction_band_bottom_eV": {"300 K": [-0.1, -0.04, 0.03, 0.14], "600 K": [-0.28, -0.16, -0.04, 0.11], "900 K": [-0.49, -0.31, -0.13, 0.07]}, "conductivity_mass_in_electron_masses": {"300 K": [1.7, 1.7, 1.7, 2.0], "600 K": [2.0, 2.0, 2.0, 2.2], "900 K": [2.3, 2.3, 2.3, 2.5]}, "seebeck_mass_in_electron_masses": {"300 K": [1.9, 1.9, 2.1, 4.3], "600 K": [3.0, 3.0, 3.1, 3.6], "900 K": [3.1, 3.1, 3.1, 3.1]}, "highest_power_factor_over_relaxation_time_1e10_W_per_m_K2_s": {"300 K": 19, "600 K": 35, "900 K": 43}, "doping_at_that_power_factor_per_cm3": {"300 K": 1e+21, "600 K": 1e+21, "900 K": 1e+21}, "seebeck_coefficient_at_that_power_factor_microvolt_per_K": {"300 K": -116, "600 K": -167, "900 K": -195}, "gap_of_these_bands_eV": 4.79}, "structure": {"cell": {"a": 6.658, "c": 7.411}, "sites": [["Ag", "3f", 0.5, 0, 0], ["Co", "1b", 0, 0, 0.5], ["C", "6k", 0.2218, 0, 0.3462], ["N", "6k", 0.3455, 0, 0.2366]], "relaxed_in": "r²SCAN", "starting_structure": "a calculated one from the Materials Project"}, "ground_state": {"method": "r²SCAN", "program": "dft", "energy_above_hull_meV_per_atom": 370, "magnetic_order": "none"}, "notes_on_the_results": {"notes": ["HSE06's levels were calculated at every k-point. A rough fit to them, from r²SCAN's bands, served only to choose the first of those k-points.", "The bands have a gap of 4.79 eV, against a gap of 3.44 eV in r²SCAN with spin–orbit coupling.", "Within 0.3 eV of their bottom, the conduction bands have minima at Γ (one valley), at L (one valley, 0.13 eV higher) and at a point near k = (0.33, 0.33, 0.33) (2 valleys, 0.16 eV higher). Here k is in the reciprocal axes of the conventional cell. Valleys with a barrier of under 15 meV between them count as one. Where two bands cross, the interpolation can make the crossing look like a valley.", "The sums count the calculated bands' states within 1.2 eV of the band edges, with BoltzTraP2's limit on the Fermi function's argument (fd._FD_XMAX) set to 60. For the second set, our script finds the mean squared velocity at each energy in bins of 0.005 meV, on up to eight randomly shifted k-meshes.", "BoltzTraP2 interpolated the bands from 91 k-points that symmetry leaves distinct, and misses further points near the edges by about 1 meV. As a check, the sums were repeated with those further points in the interpolation, with other random shifts. That changes the given tables of Seebeck coefficients and conductivities by 1% or less, with a coefficient's size taken as at least 86 μV/K and at most 500.", "The highest power factor is sought among the dopings of 10¹⁷ to 10²¹ per cm³ that give the coefficient the carriers' own sign, and leave the Fermi level within 0.5 eV of the gap. At 300, 600 and 900 K it is still rising at one of those limits.", "The remaining notes are on the crystal's structure and ground state.", "The crystal's relaxation moved far from the starting structure."]}, "run_times": {"this_property": ["r²SCAN+SOC single point with band energies, 7 runs (16 atoms, 48 k-points): from 6 s (bands at 7 k-points) to 40 s (bands at 69 k-points) on 16 vCPUs, summing to 2.4 min.", "Gaussian-process model of a hybrid's correction to the bands, 5 runs: 1 to 2 s each on 4 vCPUs (AMD EPYC), summing to 8 s.", "HSE06+SOC single point with band energies, 5 runs (16 atoms, 3×3×3 k-mesh, light settings): from 95 s (bands at 9 k-points) to 3.5 min (bands at 12 k-points) on 32 vCPUs (Intel Xeon), summing to 12 min.", "HSE06+SOC single point with band energies, 4 runs (16 atoms, 3×3×3 k-mesh, light settings): from 2.2 min (bands at 7 k-points) to 5.7 min (bands at 57 k-points) on 32 vCPUs (Intel Xeon), summing to 18 min.", "BoltzTraP2, band interpolation and Boltzmann transport, 2 runs (16 atoms, 9 bands): 14 s (127 irreducible k-points) and 17 s (91 irreducible k-points) on 4 vCPUs (AMD EPYC).", "BoltzTraP2, band interpolation and search for valleys (16 atoms, 9 bands, 91 irreducible k-points): 2 s on 4 vCPUs (AMD EPYC).", "Together these used 17 vCPU-hours."]}}